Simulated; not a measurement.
{"formula": "Tl5Br6", "space_group": "C2/m", "property": "relaxed structure and formation energy", "method": {"name": "r²SCAN+rVV10", "program": "our DFT code", "known_error": "On compounds with a large volume per atom in our tests, it missed measured formation enthalpies by 0.06 eV per atom and volumes by 1.7% on average. Its competing phases and elements may have used any of our builds. Put on one zero, their energies agreed within 0.13 meV per atom in nine of ten, but about one magnetic run in fifty ended in another state."}, "notes": ["A learned potential took the relaxation's first steps, and DFT finished it. No distortion of lower symmetry was looked for, except any that an order of spins or orbitals brings, so the crystal may be unstable against one.", "The values with spin–orbit coupling rest on a further run, with no atom moved. All the others leave it out. In our tests on six compounds, our DFT code and VASP differed by 0.01 eV per atom on average in the coupling's effect on the formation energy.", "The hull is built from a list of measured and predicted phases of these elements, in the same method. Most of those were relaxed by a learned potential and then loosely by DFT, which in a few left the potential's cell as it was.", "Without spin–orbit coupling, which lowers free atoms of Tl, Pb, Bi and Po, the cohesive energy is too high.", "The states at the Fermi level are averaged over about 0.1 eV.", "A label such as Tl1 counts that element's sites, in the structure's order.", "The formation energy is relative to hcp Tl and solid Br₂.", "Our list of phases has no other structure of this formula, so none was compared."], "values": {"formation_energy_eV_per_atom": -0.821, "energy_above_hull_meV_per_atom": 75, "cohesive_energy_eV_per_atom": 2.7, "band_gap_eV": 0.0, "states_at_fermi_level_per_eV_per_atom": 0.23, "unenhanced_sommerfeld_coefficient_mJ_per_K2_per_mol_of_atoms": 0.55, "density_g_per_cm3": 6.3, "volume_Å3_per_atom": 36.0, "magnetic_order": "none", "formation_energy_with_spin_orbit_eV_per_atom": -0.75, "band_gap_with_spin_orbit_eV": 0.0, "states_at_fermi_level_with_spin_orbit_per_eV_per_atom": 0.23, "dimensions_of_bonding": 3, "is_polar": false, "nearest_neighbours_Å": {"Tl–Br": 3.02}, "neighbours": {"Tl1": "6 Br (4 at 3.02 and 2 at 3.14 Å) [TlBr₆ octahedron]", "Tl2": "6 Br (2 at 3.28 and 4 at 3.29 Å) [TlBr₆ octahedron, angles 84 to 108°]", "Tl3": "6 Br (2 at 3.18, 2 at 3.19 and 2 at 3.26 Å) [TlBr₆ octahedron, angles 80 to 104°]", "Br1": "5 Tl (1 at 3.14, 2 at 3.18 and 2 at 3.29 Å)", "Br2": "5 Tl at 3.02 to 3.29 Å"}, "shortest_distances_of_other_pairs_Å": {"Tl–Tl": 3.89}, "lowest_mixture_of_other_formulas": [{"formula": "TlBr", "space_group": "Pm-3m", "share_of_atoms": 0.545, "formation_energy_eV_per_atom": -0.954, "structure_is_from": "the Materials Project"}, {"formula": "Tl2Br3", "space_group": "C2/c", "share_of_atoms": 0.455, "formation_energy_eV_per_atom": -0.826, "structure_is_from": "the Materials Project"}], "energy_above_that_mixture_meV_per_atom": 75}, "structure": {"cell": {"a": 8.269, "b": 12.939, "c": 7.799, "beta": 108.38}, "sites": [["Tl", "2a", 0, 0, 0], ["Tl", "4g", 0, 0.3498, 0], ["Tl", "4h", 0, 0.188, 0.5], ["Br", "4i", 0.2096, 0, 0.7275], ["Br", "8j", 0.2315, 0.161, 0.2333]], "relaxed_in": "r²SCAN+rVV10", "before_relaxation": {"source": "a calculated one from the Alexandria database", "space_group": "C2/m", "cell": {"a": 8.117, "b": 13.859, "c": 8.018, "beta": 109.2}, "sites": [["Tl", "2a", 0, 0, 0], ["Tl", "4g", 0, 0.3433, 0], ["Tl", "4h", 0, 0.1708, 0.5], ["Br", "4i", 0.2344, 0, 0.7365], ["Br", "8j", 0.2404, 0.1714, 0.2428]]}}, "notes_on_the_results": {"notes": ["Through their 6 Br, Tl1 and Tl2 each share edges with 10 Tl, and corners with 4 Tl (Tl–Br–Tl 166 to 174°). Through its 6 Br, Tl3 shares edges with 9 Tl, and corners with 6 Tl (Tl–Br–Tl 166 to 174°).", "No lower state came from starting with parallel or opposed spins."]}, "run_times": {"relaxation_and_ground_state": ["The learned potential PET-MAD, first guess at the structure, which DFT may not use (11 atoms): 15 s on 4 vCPUs (Intel Xeon).", "Our DFT code, r²SCAN+rVV10 single point, 2 runs (spin-polarised): 5 s (11 atoms, 3×3×3 k-mesh) and 10 s (22 atoms, 32 k-points, light settings) on 16 vCPUs (AMD EPYC).", "Our DFT code, r²SCAN+rVV10 single point, 9 runs (light settings): from 6 s (11 atoms, 60 k-points) to 29 s (22 atoms, 32 k-points, spin-polarised) on 4 vCPUs, summing to 2.5 min.", "Our DFT code, r²SCAN+rVV10 relaxation, 2 runs (11 atoms): 12 s (240 k-points, 2 steps) and 36 s (96 k-points, 13 steps) on 16 vCPUs (AMD EPYC).", "Our DFT code, r²SCAN+rVV10 relaxation (11 atoms, 96 k-points, 2 steps): 3 s on one H100 GPU.", "Our DFT code, r²SCAN+rVV10 single point with band energies (11 atoms, 5×5×5 k-mesh, bands at 193 k-points): 16 s on 16 vCPUs (AMD EPYC).", "Our DFT code, r²SCAN+rVV10 single point with density of states (11 atoms, 45 k-points, 360-point k-mesh for the density of states): 33 s on 4 vCPUs (Intel Xeon Platinum 8488C).", "Our DFT code, r²SCAN+rVV10+SOC single point with density of states (11 atoms, 45 k-points, 360-point k-mesh for the density of states): 22 s on 16 vCPUs (AMD EPYC).", "Together these used 40 vCPU-minutes and 3 s of an H100."]}}